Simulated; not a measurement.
{"formula": "CuMnInTe3", "space_group": "Cm", "property": "surface energy and band edges", "of": {"face": "(0 0 1)", "terminations": ["half a plane of Cu, with Te at 0.43 Å beneath it as cut", "half a plane of Cu, with Te at 1.17 Å beneath it as cut"]}, "method": {"name": "r²SCAN+rVV10 on a slab", "program": "dft"}, "notes": ["The cut leaves half of one plane on each side, and a face that ends in a whole plane can have very different values.", "The cut breaks 6.2 Cu–Te (2.56 to 2.59 Å) and 3.1 Mn–Te (2.74 Å) bonds per nm², for the two new faces together.", "The slab's two sides differ, so its energy and stress are their means, and any pair of numbers is in the order of the terminations.", "The slab is bare and stoichiometric. A learned potential (PET-OMat) chose its cut.", "The values leave out spin–orbit coupling.", "The remaining notes are on the crystal's structure and ground state.", "Without a U, the gap in r²SCAN+rVV10 of a compound with moments on an open d shell can be several times too narrow.", "r²SCAN+rVV10 can choose the wrong magnetic order, or give one to a crystal that really has none."], "caution": "Some of these results are doubtful; see the notes after them.", "values": {"mean_surface_energy_J_per_m2": null, "ionisation_energy_eV": null, "electron_affinity_eV": null}, "structure": {"cell": {"a": 14.604, "b": 4.397, "c": 6.221, "beta": 115.18}, "sites": [["Cu", "2a", 0, 0, 0], ["Mn", "2a", 0.3388, 0, 0.3271], ["In", "2a", 0.6647, 0, 0.6404], ["Te", "2a", 0.161, 0, 0.924], ["Te", "2a", 0.4959, 0, 0.2074], ["Te", "2a", 0.8464, 0, 0.5891]], "relaxed_in": "r²SCAN+rVV10", "starting_structure": "a calculated one from the Materials Project", "slab": {"atoms": 36, "thickness_A": 16.9, "surface_cell": {"a": 7.62, "b": 8.79, "gamma": 106.7}}}, "ground_state": {"method": "r²SCAN+rVV10", "program": "dft", "energy_above_hull_meV_per_atom": 24, "magnetic_order": "antiferromagnetic"}, "notes_on_the_results": {"notes": ["As cut, the slab seems to have an electric field inside, from a polar cut or from charge that passes between its sides, and it wasn't relaxed. Another termination of this face needn't have one. Such a field tilts a slab's levels, and makes its energy depend on its thickness. So its figures are unreliable, and none is given as a value."], "on_the_method": {"known_error": "None applies, since it gives no value."}}, "run_times": {"this_property": ["The learned potential PET-OMat, first guess at the structure, which DFT may not use (12 atoms): 6 s on 4 vCPUs (AMD EPYC).", "The learned potential PET-OMat, screening and relaxations of candidate slabs, 5 runs (at most 96 atoms): from 27 s (1 face) to 5.8 min (15 faces) on 16 vCPUs, summing to 9.9 min.", "r²SCAN+rVV10 relaxation in a fixed cell, 2 runs (3 k-points, spin-polarised, cell with vacuum): 3.5 min (60 atoms, 7 steps) and 8.0 min (96 atoms, 6 steps) on 16 vCPUs (Intel Xeon).", "r²SCAN+rVV10 single point, 30 runs (spin-polarised): from 14 s (12 atoms, 44 k-points) to 39 min (60 atoms, 35 k-points, cell with vacuum) on 16 vCPUs, summing to 2.7 h.", "r²SCAN+rVV10 single point with band energies, 2 runs (spin-polarised): 9 s (12 atoms, 24 k-points, bands at 1 k-point) and 14 min (96 atoms, 4 k-points, bands at 11 k-points, cell with vacuum) on 16 vCPUs (Intel Xeon).", "HSE06 single point with band energies (12 atoms, 24 k-points, bands at 5 k-points, spin-polarised): 85 s on 16 vCPUs (Intel Xeon).", "HSE06 single point (60 atoms, 2 k-points, spin-polarised, cell with vacuum): 7.9 min on 16 vCPUs (Intel Xeon).", "Together these used 54 vCPU-hours.", "These runs were for 9 cuts of its faces together."]}}